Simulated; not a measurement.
{"formula": "HgZn2Se3", "space_group": "Cc", "property": "band gap under pressure", "method": {"name": "r²SCAN+rVV10, from cells of slightly less and more volume with the shape and atoms relaxed, at 0 K", "program": "dft", "known_error": "In our tests of r²SCAN on nine mostly stiff crystals without moments, the gap's dE/d ln V was on average 1.0 eV from the measured one and its dE/dP 7 meV per GPa, though a soft crystal's error per GPa can be many times that."}, "notes": ["The slopes leave out spin–orbit coupling, which can change them.", "The remaining notes are on the crystal's structure and ground state.", "Without spin–orbit coupling, a narrow gap in r²SCAN+rVV10 of a compound of Sb, Te, Hg or Tl can be too wide as well as too narrow.", "With spin–orbit coupling a gap in r²SCAN+rVV10 is usually too narrow, so it needn't be nearer the real one than the gap without."], "values": {"gap_slope_with_pressure_meV_per_GPa": 48.6, "gap_slope_with_log_volume_eV": -3.05, "least_direct_gap_slope_with_log_volume_eV": -3.05, "hydrostatic_bulk_modulus_GPa": 62.6}, "structure": {"cell": {"a": 7.094, "b": 12.335, "c": 7.073, "beta": 109.09}, "sites": [["Hg", "4a", 0, 0.0873, 0], ["Zn", "4a", 0.0025, 0.417, 0.0037], ["Zn", "4a", 0.0034, 0.2545, 0.5056], ["Se", "4a", 0.1055, 0.4184, 0.3698], ["Se", "4a", 0.1379, 0.2629, 0.8726], ["Se", "4a", 0.1405, 0.0947, 0.3961]], "relaxed_in": "r²SCAN+rVV10", "starting_structure": "a calculated one from the Alexandria database"}, "ground_state": {"method": "r²SCAN+rVV10", "program": "dft", "energy_above_hull_meV_per_atom": 15, "band_gap_eV": 0.87, "band_gap_with_spin_orbit_eV": 0.76, "magnetic_order": "none"}, "notes_on_the_results": {"notes": ["With 2% less and more volume (steps of 0.02 in ln V), and the shape and atoms relaxed, the pressure changes by +1.31 and −1.20 GPa, which is a bulk modulus of 62.6 GPa. Each 1% of volume changes a by 0.33%, b by 0.32% and c by 0.35%, and the angles too.", "The r²SCAN+rVV10 gap changes by +61 meV when squeezed and by −61 meV when stretched, so dE/d ln V is −3.05 eV and dE/dP is 48.6 meV per GPa.", "The gap stays direct, so the least direct gap has nearly the same slope."]}, "run_times": {"this_property": ["r²SCAN+rVV10 relaxation in a fixed cell, 7 runs (12 atoms, 135 k-points): from 19 s (1 step) to 43 s (4 steps) on 16 vCPUs (AMD EPYC), summing to 3.9 min.", "r²SCAN+rVV10 single point with band energies, 3 runs (12 atoms, 100 k-points, bands at 24 k-points): 8 to 15 s each on 16 vCPUs (AMD EPYC), summing to 36 s.", "Together these used 72 vCPU-minutes."]}}